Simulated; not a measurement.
{"material": "Pd₃B on GaSb(001)", "family": "metallic compounds on III–V and II–VI semiconductors", "design": {"semiconductor": "GaSb", "face": "(001)", "contact": "Pd3B"}, "name": "Pd₃B on GaSb(001)", "semiconductor": "GaSb", "semiconductor_face": "(001)", "contact": "Pd3B", "contact_structure": "relaxed from COD 1511295", "contact_space_group": "Pnma", "spin": "none, so any magnetic order is left out", "terminating_element": null, "segregated_element": null, "method": "Periodic cells of alternating semiconductor and contact, each with two interfaces and its own orientation of the contact, which takes the strain. The learned potential PET-MAD chose each cell's endings and arrangement. Our DFT code then relaxed all but the semiconductor's middle in r²SCAN (PAW, 480 eV). A barrier joins r²SCAN's Fermi level to the bulk's HSE06 band edges through the electrostatic potential in that middle, with spin–orbit coupling in the valence edge. It and the interface energy are means of the cell's two interfaces. The interface energy is against the bulk semiconductor and the strained contact, whose strain energy is the learned potential's, at the chemical potentials given, which are in the middle of any range that is left free, and against the pure element for any added atoms. That with no reservoir has each cell at the potentials that favour it least, of those that the two crystals allow. A relaxation has settled once its forces are under 0.12 eV/Å and the next step promises under 0.03 eV, or once they are under 0.35 eV/Å and two steps have gained under 0.03 eV.", "check_against_measurements": {"summary": "This method failed its comparison with measurements on such contacts. Against 47 published barriers of cleanly laid contacts on III–V crystals, nearly all pure metals and two on an antimony-covered face, it was 0.30 eV off (root mean square), and 0.19 eV too low on average. The difference between two contacts on one crystal was 0.22 eV off, which is worse than the 0.17 eV of predicting none, though the difference between two semiconductors under one metal did beat that. These compounds, the ordered alloys and interface energies are unchecked. So these values are this method's, and aren't known to be a real contact's.", "properties": {}}, "notes": ["every interface is clean and at 0 K; the search lets the outer 3 to 4 Å of each crystal mix, which for a reactive metal can take up most or all of the contact, as that may be only 11 Å thick", "the search is short and can miss the lowest arrangement, and the barriers have no image lowering or band bending", "the k-mesh is shifted to leave out the zone's centre, so states at a band's very edge aren't sampled; a negative barrier means that the Fermi level lies in the band, and its size is rough", "VASP supplied the band edges' small steps from the k-mesh to the true extrema, and the spin–orbit shift"], "caution": "Some of these results are doubtful; see the notes after them.", "electron_barrier_eV": 0.57, "hole_barrier_eV": -0.03, "hse06_band_gap_eV": 0.54, "interface_energy_J_per_m2": 0.07, "interface_energy_with_no_reservoir_J_per_m2": 0.39, "values_are": "means over the cells", "cells_without_a_result": 0, "barrier_standard_error_eV": 0.14, "barrier_standard_error_is": "from the 0.14 eV by which such a contact's cells usually scatter", "chemical_potentials_against_the_elements_eV": {"Ga": -0.23, "Sb": -0.23, "Pd": -0.18, "B": -0.55}, "cells": [{"contact_face": "(110)", "contact_strains_percent": [3.2, -0.2], "area_angstrom2": 94.0, "formula": "B19Ga46Pd70Sb40", "electron_barrier_eV": 0.57, "hole_barrier_eV": -0.03, "interface_energy_J_per_m2": 0.07, "k_mesh": [4, 4, 1], "largest_force_eV_per_angstrom": 0.055, "relaxation_settled": true, "thickest_mixed_layer_angstrom": 2.4, "contact_atoms": 89, "contact_atoms_over_3.6_angstrom_from_the_semiconductors": 37, "structure_from_the_learned_potential": {"lattice_angstrom": [[4.336, 8.672, 0.0], [-8.672, 4.336, 0.0], [-2.12, 5.293, 37.533]], "species": ["B", "Pd", "Pd", "Pd", "Pd", "Pd", "Pd", "Pd", "Pd", "B", "Pd", "Pd", "Pd", "B", "Pd", "Ga", "Ga", "Ga", "Ga", "Ga", "Pd", "Pd", "Pd", "Pd", "Pd", "Pd", "Pd", "Sb", "Pd", "Pd", "Sb", "Sb", "Sb", "Sb", "Ga", "Ga", "Ga", "Ga", "Ga", "Sb", "Sb", "Sb", "Sb", "Sb", "Ga", "Ga", "Ga", "Ga", "Ga", "Sb", "Sb", "Sb", "Sb", "Sb", "Ga", "Ga", "Ga", "Ga", "Ga", "Sb", "Sb", "Sb", "Sb", "Sb", "Ga", "Ga", "Ga", "Ga", "Ga", "Sb", "Sb", "Sb", "Sb", "Sb", "Ga", "Ga", "Ga", "Ga", "Ga", "Sb", "Sb", "Sb", "Sb", "Sb", "Ga", "Ga", "Ga", "Ga", "Ga", "Sb", "Sb", "Sb", "Sb", "Sb", "Ga", "Ga", "Ga", "Ga", "Ga", "Sb", "Sb", "Sb", "Sb", "Ga", "Ga", "Pd", "Pd", "Pd", "Pd", "Sb", "Pd", "Pd", "Pd", "Ga", "Ga", "Ga", "Pd", "Pd", "Ga", "Pd", "Pd", "B", "B", "Pd", "Pd", "B", "Pd", "B", "Pd", "Pd", "Pd", "Pd", "Pd", "Pd", "Pd", "B", "B", "Pd", "Pd", "Pd", "Pd", "B", "B", "Pd", "Pd", "Pd", "Pd", "Pd", "Pd", "Pd", "Pd", "B", "B", "Pd", "Pd", "Pd", "Pd", "B", "B", "Pd", "Pd", "Pd", "Pd", "Pd", "Pd", "Pd", "Pd", "B", "B", "Pd", "Pd", "Pd", "Pd", "B", "B"], "cartesian_positions_angstrom": [[-2.204, 7.279, -14.969], [0.404, 4.0, -14.704], [-3.92, 6.122, -14.591], [-0.831, 1.483, -14.41], [-5.458, 3.273, -14.396], [-2.706, 3.624, -14.266], [0.885, 9.604, -14.316], [-6.747, 5.836, -14.226], [-3.889, 11.881, -14.236], [-5.524, 7.562, -13.989], [-5.782, 9.663, -13.848], [-1.259, 6.116, -13.326], [-1.538, 8.88, -13.496], [-6.747, 4.107, -12.929], [2.537, 8.039, -12.702], [-0.914, 3.753, -12.55], [-3.546, 10.041, -12.622], [1.011, 6.048, -12.335], [0.091, 10.923, -12.394], [0.303, 1.376, -12.136], [-4.239, 7.705, -12.303], [1.624, 3.48, -12.194], [-4.923, 4.821, -12.197], [-2.054, 1.848, -11.333], [-3.731, 12.118, -11.276], [0.056, 8.305, -11.312], [3.124, 5.746, -10.916], [-2.203, 6.676, -10.992], [-2.431, 9.255, -10.331], [-6.758, 5.585, -10.138], [-5.736, 3.097, -10.17], [2.31, 8.139, -9.896], [-2.12, 4.003, -9.739], [-6.66, 8.126, -9.625], [-0.446, 8.68, -8.785], [-4.219, 8.929, -8.696], [-8.374, 4.436, -8.603], [-4.306, 4.317, -8.217], [-0.06, 4.367, -8.148], [0.012, 10.704, -6.888], [-4.327, 6.65, -6.969], [-4.29, 10.936, -6.934], [-0.018, 2.108, -6.837], [-0.036, 6.655, -6.924], [2.168, 6.504, -5.366], [-2.168, 2.168, -5.366], [-2.168, 6.504, -5.366], [-2.168, 10.84, -5.366], [-6.504, 6.504, -5.366], [2.168, 8.672, -3.833], [-2.168, 4.336, -3.833], [-2.168, 8.672, -3.833], [-6.504, 4.336, -3.833], [-6.504, 8.672, -3.833], [-4.336, 8.672, -2.3], [0.0, 0.0, -2.3], [0.0, 4.336, -2.3], [0.0, 8.672, -2.3], [-4.336, 4.336, -2.3], [-4.336, 10.84, -0.766], [0.0, 2.168, -0.766], [0.0, 6.504, -0.766], [0.0, 10.84, -0.766], [-4.336, 6.504, -0.766], [-2.168, 6.504, 0.766], [-2.168, 10.84, 0.766], [-6.504, 6.504, 0.766], [2.168, 6.504, 0.766], [-2.168, 2.168, 0.766], [-2.168, 8.672, 2.3], [-6.504, 4.336, 2.3], [-6.504, 8.672, 2.3], [2.168, 8.672, 2.3], [-2.168, 4.336, 2.3], [0.0, 4.336, 3.833], [0.0, 8.672, 3.833], [-4.336, 4.336, 3.833], [-4.336, 8.672, 3.833], [0.0, 0.0, 3.833], [0.0, 6.504, 5.366], [0.0, 10.84, 5.366], [-4.336, 6.504, 5.366], [-4.336, 10.84, 5.366], [0.0, 2.168, 5.366], [-6.491, 6.442, 6.965], [2.156, 6.505, 6.891], [-2.143, 2.187, 6.877], [-2.181, 6.515, 6.921], [-2.186, 10.853, 6.909], [2.138, 8.701, 8.395], [-2.251, 4.321, 8.427], [2.167, 4.351, 8.428], [-2.069, 8.709, 8.449], [-6.461, 4.243, 8.584], [-4.274, 8.813, 9.893], [-0.054, 4.499, 9.901], [4.25, 8.636, 9.977], [0.079, 9.322, 10.039], [-4.259, 3.451, 10.108], [-4.441, 6.349, 11.044], [-0.235, 2.248, 11.42], [-0.018, 6.817, 11.406], [-4.543, 10.833, 11.648], [-6.52, 7.459, 12.446], [-3.243, 4.037, 12.457], [-2.364, 6.537, 12.614], [1.872, 5.604, 12.803], [-5.94, 4.945, 13.114], [1.339, 8.673, 13.292], [-1.784, 9.005, 13.762], [-1.686, 2.364, 13.657], [-3.249, 11.483, 13.935], [-4.584, 2.57, 14.027], [0.27, 0.901, 14.115], [0.041, 4.242, 14.113], [-4.27, 6.507, 14.213], [-0.232, 6.745, 14.36], [-4.539, 9.041, 14.437], [2.848, 7.096, 14.517], [-2.374, 4.786, 14.849], [-6.624, 6.972, 14.99], [1.178, 9.957, 14.916], [-6.015, 3.945, 14.992], [-2.588, 7.446, 15.836], [1.666, 5.214, 15.844], [-3.41, 9.318, 16.263], [2.71, 9.053, 16.088], [0.644, 6.962, 16.25], [-0.441, 3.012, 16.257], [-4.803, 5.129, 16.257], [-0.13, 8.856, 16.317], [-7.534, 4.768, 16.416], [-1.853, 11.002, 16.363], [-3.227, 2.668, 16.514], [-4.64, 10.944, 16.65], [-2.793, 4.721, 16.972], [-7.301, 6.84, 17.124], [-0.797, 5.734, 17.152], [-5.041, 8.004, 17.115], [1.67, 7.067, 18.018], [-2.574, 9.104, 18.148], [3.586, 8.103, 18.164], [-0.742, 10.264, 18.105], [1.184, 4.149, 18.49], [-3.187, 6.254, 18.455], [-0.322, 1.45, 18.586], [-4.661, 3.642, 18.61], [-1.864, 3.783, 18.727], [-6.176, 5.987, 18.671], [1.189, 9.726, 18.812], [-3.1, 11.93, 18.851], [-0.419, 5.351, 19.25], [-4.746, 7.572, 19.165], [-0.693, 7.565, 19.35], [-5.056, 9.793, 19.305], [3.028, 8.128, 20.205], [-1.254, 10.345, 20.262], [-1.673, 1.756, 20.263], [-5.833, 3.796, 20.37], [1.129, 5.952, 20.755], [-3.25, 8.149, 20.696], [-0.166, 3.187, 20.875], [-4.455, 5.433, 20.803], [-1.67, 5.586, 20.943], [-6.029, 7.788, 20.916], [-3.15, 2.996, 21.104], [-7.482, 4.972, 21.123], [-1.311, 7.635, 21.474], [-5.554, 9.834, 21.404], [0.603, 8.72, 21.488], [-3.68, 10.883, 21.49], [-1.353, 1.178, 22.334], [-5.523, 3.508, 22.535], [1.255, 2.365, 22.249], [-3.725, 4.779, 22.683]]}, "structure_relaxed_in_r2scan": {"lattice_angstrom": [[4.336, 8.672, 0.0], [-8.672, 4.336, 0.0], [-2.123, 5.293, 37.518]], "species": ["B", "Pd", "Pd", "Pd", "Pd", "Pd", "Pd", "Pd", "Pd", "B", "Pd", "Pd", "Pd", "B", "Pd", "Ga", "Ga", "Ga", "Ga", "Ga", "Pd", "Pd", "Pd", "Pd", "Pd", "Pd", "Pd", "Sb", "Pd", "Pd", "Sb", "Sb", "Sb", "Sb", "Ga", "Ga", "Ga", "Ga", "Ga", "Sb", "Sb", "Sb", "Sb", "Sb", "Ga", "Ga", "Ga", "Ga", "Ga", "Sb", "Sb", "Sb", "Sb", "Sb", "Ga", "Ga", "Ga", "Ga", "Ga", "Sb", "Sb", "Sb", "Sb", "Sb", "Ga", "Ga", "Ga", "Ga", "Ga", "Sb", "Sb", "Sb", "Sb", "Sb", "Ga", "Ga", "Ga", "Ga", "Ga", "Sb", "Sb", "Sb", "Sb", "Sb", "Ga", "Ga", "Ga", "Ga", "Ga", "Sb", "Sb", "Sb", "Sb", "Sb", "Ga", "Ga", "Ga", "Ga", "Ga", "Sb", "Sb", "Sb", "Sb", "Ga", "Ga", "Pd", "Pd", "Pd", "Pd", "Sb", "Pd", "Pd", "Pd", "Ga", "Ga", "Ga", "Pd", "Pd", "Ga", "Pd", "Pd", "B", "B", "Pd", "Pd", "B", "Pd", "B", "Pd", "Pd", "Pd", "Pd", "Pd", "Pd", "Pd", "B", "B", "Pd", "Pd", "Pd", "Pd", "B", "B", "Pd", "Pd", "Pd", "Pd", "Pd", "Pd", "Pd", "Pd", "B", "B", "Pd", "Pd", "Pd", "Pd", "B", "B", "Pd", "Pd", "Pd", "Pd", "Pd", "Pd", "Pd", "Pd", "B", "B", "Pd", "Pd", "Pd", "Pd", "B", "B"], "cartesian_positions_angstrom": [[-2.168, 7.296, -14.956], [0.399, 4.014, -14.717], [-3.883, 6.152, -14.548], [-0.818, 1.471, -14.426], [-5.442, 3.322, -14.42], [-2.707, 3.619, -14.306], [0.895, 9.627, -14.33], [-6.724, 5.842, -14.233], [-3.864, 11.86, -14.256], [-5.502, 7.566, -13.994], [-5.785, 9.647, -13.842], [-1.22, 6.144, -13.32], [-1.533, 8.915, -13.507], [-6.759, 4.119, -12.945], [2.54, 8.069, -12.73], [-0.946, 3.758, -12.586], [-3.576, 10.004, -12.594], [1.03, 6.047, -12.318], [0.032, 10.9, -12.39], [0.27, 1.369, -12.15], [-4.348, 7.677, -12.226], [1.566, 3.481, -12.183], [-4.928, 4.794, -12.188], [-2.09, 1.897, -11.35], [-3.732, 12.114, -11.293], [0.065, 8.279, -11.329], [3.121, 5.751, -10.924], [-2.262, 6.664, -11.008], [-2.386, 9.224, -10.323], [-6.786, 5.586, -10.154], [-5.766, 3.097, -10.146], [2.315, 8.142, -9.894], [-2.15, 4.038, -9.715], [-6.647, 8.132, -9.594], [-0.392, 8.655, -8.77], [-4.201, 8.894, -8.671], [-8.398, 4.437, -8.583], [-4.316, 4.316, -8.2], [-0.061, 4.391, -8.171], [0.01, 10.694, -6.895], [-4.329, 6.657, -6.961], [-4.292, 10.934, -6.936], [-0.017, 2.126, -6.841], [-0.035, 6.658, -6.917], [2.168, 6.504, -5.366], [-2.168, 2.168, -5.366], [-2.168, 6.504, -5.366], [-2.168, 10.84, -5.366], [-6.504, 6.504, -5.366], [2.168, 8.672, -3.833], [-2.168, 4.336, -3.833], [-2.168, 8.672, -3.833], [-6.504, 4.336, -3.833], [-6.504, 8.672, -3.833], [-4.336, 8.672, -2.3], [0.0, 0.0, -2.3], [0.0, 4.336, -2.3], [0.0, 8.672, -2.3], [-4.336, 4.336, -2.3], [-4.336, 10.84, -0.766], [0.0, 2.168, -0.766], [0.0, 6.504, -0.766], [0.0, 10.84, -0.766], [-4.336, 6.504, -0.766], [-2.168, 6.504, 0.766], [-2.168, 10.84, 0.766], [-6.504, 6.504, 0.766], [2.168, 6.504, 0.766], [-2.168, 2.168, 0.766], [-2.168, 8.672, 2.3], [-6.504, 4.336, 2.3], [-6.504, 8.672, 2.3], [2.168, 8.672, 2.3], [-2.168, 4.336, 2.3], [0.0, 4.336, 3.833], [0.0, 8.672, 3.833], [-4.336, 4.336, 3.833], [-4.336, 8.672, 3.833], [0.0, 0.0, 3.833], [0.0, 6.504, 5.366], [0.0, 10.84, 5.366], [-4.336, 6.504, 5.366], [-4.336, 10.84, 5.366], [0.0, 2.168, 5.366], [-6.49, 6.442, 6.968], [2.159, 6.526, 6.888], [-2.141, 2.188, 6.869], [-2.184, 6.514, 6.921], [-2.19, 10.839, 6.903], [2.137, 8.714, 8.407], [-2.268, 4.321, 8.427], [2.17, 4.371, 8.425], [-2.083, 8.702, 8.464], [-6.463, 4.232, 8.574], [-4.295, 8.828, 9.936], [-0.059, 4.529, 9.89], [4.258, 8.662, 9.992], [0.07, 9.319, 10.043], [-4.28, 3.383, 10.089], [-4.442, 6.281, 10.959], [-0.2, 2.291, 11.411], [-0.001, 6.862, 11.424], [-4.544, 10.872, 11.651], [-6.446, 7.416, 12.391], [-3.305, 4.015, 12.496], [-2.375, 6.46, 12.558], [1.877, 5.566, 12.809], [-5.913, 4.911, 13.145], [1.385, 8.68, 13.28], [-1.775, 8.959, 13.711], [-1.674, 2.368, 13.656], [-3.245, 11.485, 13.946], [-4.607, 2.498, 14.044], [0.274, 0.894, 14.103], [0.028, 4.227, 14.117], [-4.248, 6.512, 14.203], [-0.231, 6.732, 14.331], [-4.531, 9.035, 14.438], [2.87, 7.084, 14.497], [-2.363, 4.771, 14.886], [-6.616, 7.02, 14.962], [1.185, 9.941, 14.921], [-5.988, 3.911, 15.0], [-2.59, 7.442, 15.834], [1.656, 5.224, 15.853], [-3.372, 9.332, 16.23], [2.706, 9.044, 16.078], [0.638, 6.969, 16.226], [-0.419, 3.011, 16.294], [-4.795, 5.147, 16.252], [-0.164, 8.843, 16.328], [-7.531, 4.795, 16.413], [-1.862, 11.03, 16.404], [-3.244, 2.668, 16.515], [-4.648, 10.921, 16.656], [-2.787, 4.702, 16.979], [-7.248, 6.845, 17.103], [-0.796, 5.734, 17.158], [-5.044, 8.008, 17.111], [1.663, 7.066, 18.007], [-2.596, 9.115, 18.141], [3.564, 8.134, 18.132], [-0.722, 10.228, 18.1], [1.173, 4.118, 18.505], [-3.189, 6.256, 18.463], [-0.275, 1.444, 18.633], [-4.674, 3.637, 18.618], [-1.866, 3.78, 18.718], [-6.157, 5.976, 18.655], [1.227, 9.724, 18.774], [-3.119, 11.921, 18.858], [-0.4, 5.36, 19.25], [-4.734, 7.568, 19.158], [-0.705, 7.585, 19.321], [-5.068, 9.788, 19.298], [3.025, 8.1, 20.198], [-1.254, 10.327, 20.24], [-1.683, 1.77, 20.243], [-5.842, 3.786, 20.359], [1.124, 5.989, 20.747], [-3.259, 8.163, 20.694], [-0.194, 3.221, 20.882], [-4.453, 5.447, 20.805], [-1.678, 5.614, 20.913], [-6.051, 7.795, 20.876], [-3.172, 2.992, 21.063], [-7.466, 5.012, 21.109], [-1.296, 7.661, 21.443], [-5.563, 9.851, 21.405], [0.609, 8.726, 21.464], [-3.683, 10.905, 21.476], [-1.357, 1.18, 22.309], [-5.507, 3.513, 22.502], [1.24, 2.401, 22.26], [-3.712, 4.752, 22.671]]}}], "notes_on_the_results": {"notes": ["in its cell the two crystals have mixed, so the interface isn't abrupt: the barrier there is that of the mixed layer found, and not of the contact's own crystal and face, and the interface energy includes the heat of that reaction, as far as this thin cell and short search let it go", "the search could add or remove atoms at the chemical potentials given, as if from a reservoir, and the interface energy includes what that gained; had the two crystals been their only source, with pure elements left over, the same cells would give 0.39 J/m², or less if those elements reacted in turn", "the calculated gap is 0.2 to 0.4 eV narrower than the measured one"]}, "run_times": ["structure search with the learned potential PET-MAD (175 atoms): 1,261 s on 16 vCPUs (AMD EPYC).", "r²SCAN relaxation in our DFT code (175 atoms): 382 s on 16 vCPUs (AMD EPYC).", "r²SCAN single point in our DFT code (175 atoms): 475 s on 60 vCPUs (AMD EPYC)."]}